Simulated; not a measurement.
{"material": "amorphous SiO₂/largely crystalline HfO₂ with an oxide layer of 50% Y and 50% Zr", "family": "dipole layers between amorphous silica and largely crystalline hafnia", "design": {"dopant": "Y", "codopant": "Zr", "share": 50}, "added_cations_1e14_per_cm2": {"Y": 3.63, "Zr": 3.63}, "method": "Learned potentials made this structure. NEP89 quenched the two films, and PET-MAD relaxed them, and then, with every mass set to 25 u, melted the middle of the stack at 5000 K, held it at 3200 K for 4.5 ps, cooled it to 1400 K in 9 ps and then to 100 K, and relaxed it. r²SCAN at 500 eV (PAW, Γ point, dipole correction) then relaxed it for up to 12 steps, towards 0.12 eV/Å. Atoms tagged 0 stayed where the potentials put them, and those tagged 2 moved as one body. The undoped stacks' and crystalline oxides' values were calculated beforehand in the DFT code, with the same PAW files. A threshold shift is the vacuum step of a blank, which is the same stack with a layer of HfO₂, less this stack's.", "check_against_measurements": "This method missed its check: for six elements, differences between mean shifts were 0.32 V off, where 0.25 was allowed and predicting no change gives 0.44. That supports a large change's direction, and not its size. The other quantities are unchecked. Measured with Y alone, in other stacks: −0.14 V for 0.1 nm of its oxide, and −0.22 V for 0.7 nm (Zheng et al., IEEE Transactions on Electron Devices, 2022). No measured shift was compared for Zr.", "limits": "There is no silicon channel, gate metal or fixed charge, and the layer was put at the interface by hand. The potentials have no explicit long-range electrostatics. PET-MAD's energies favour large dipoles more than r²SCAN's do, so it probably exaggerates differences between layers. The slab's free faces can set its gap. The melt's height is fixed by an assumed volume for each oxide, which the added thickness mostly repeats.", "note": "This is one small glass. Its step scatters from glass to glass by 0.6 to 1.2 V, depending on the layer, so only the mean of many is a prediction. A state's shares are as the DFT code divides it among the atoms, and another division would give other shares.", "zero_of_the_shifts": "The blank only adds HfO₂ to HfO₂, which should shift nothing, yet its vacuum step lies 0.26 ± 0.05 V from that of the stack with no layer, for an unknown cause. So the zero of these shifts is unsure by about that much, and those from the blank were mostly more negative than the measured ones.", "threshold_shift_of_all_cells_V": {"mean": -0.286, "standard_error": 0.068, "cells": 128, "mean_from_the_stack_with_no_layer": -0.021}, "r2SCAN": {"vacuum_step_hafnia_less_silica_eV": -1.384, "slab_gap_eV": 4.135, "highest_filled_state_shares": {"Si": 0.04, "O": 0.94, "Hf": 0.0, "Y": 0.01, "Zr": 0.0}, "lowest_empty_state_shares": {"Si": 0.0, "O": 0.36, "Hf": 0.17, "Y": 0.02, "Zr": 0.45}, "threshold_shift_V": -0.699, "largest_force_left_eV_per_angstrom": 0.114, "dopants": {"Y": {"effective_coordination_number": 6.27, "oxygen_bond_angstrom": 2.305, "share_of_its_oxygens_on_Si": 0.24, "share_of_its_oxygens_on_Hf": 0.72}, "Zr": {"effective_coordination_number": 5.15, "oxygen_bond_angstrom": 2.067, "share_of_its_oxygens_on_Si": 0.37, "share_of_its_oxygens_on_Hf": 0.53}}, "Si_O_Si_bridges": 43, "oxygens_on_one_Si": 10, "O_O_bonds": 0}, "structure_from_the_learned_potentials": {"cell_angstrom": [10.5, 10.5, 29.0], "elements": "Si Si Si O O Si O Si O O O O O Si O Si O Si O O O Si O O Si O O O O O Si Si Si O Si Si O Si O O O O Si O Si O O O O O Si Si O O O Si Si O O O Si O O Si O O O O O O O O Hf O O O Hf O O O O O O O O O O O Hf Hf O O O O Hf O Hf Hf Hf Hf Hf O O O O Hf O Hf O Hf Hf O O O O Hf O O Hf O Hf Hf Hf O O Hf Hf O Hf Hf O O O O Hf O O O O O O O O O O Y Zr O O O O Y O O Zr O O Zr O Zr Y O O Y O O", "tags": "1000001001111010101000100000111111001100000110100011111111101111011010001222122122122221111112211121212112121222112111222112211122122121112212211111111111111111111111", "positions_angstrom": [[4.624, 6.69, 11.761], [4.351, 6.326, 8.736], [2.448, 8.462, 7.887], [2.838, 4.144, 6.047], [7.627, 9.33, 5.189], [5.653, 1.527, 7.636], [1.666, 0.492, 9.574], [7.677, 0.293, 5.884], [6.146, 0.677, 6.317], [0.132, 8.586, 15.657], [4.5, 0.082, 13.66], [3.959, 6.473, 10.291], [4.254, 8.16, 12.385], [7.079, 5.138, 5.989], [7.756, 2.618, 17.884], [1.261, 4.443, 6.297], [1.566, 3.918, 10.533], [0.442, 7.311, 6.238], [4.73, 1.047, 8.939], [1.574, 8.473, 6.503], [0.241, 3.421, 5.496], [9.214, 2.897, 5.812], [8.628, 7.444, 12.449], [8.537, 1.519, 5.153], [8.112, 7.9, 5.819], [5.745, 7.101, 8.577], [7.882, 7.853, 7.44], [10.353, 6.924, 7.688], [9.537, 3.792, 9.882], [0.046, 0.156, 11.573], [0.159, 7.544, 9.189], [0.072, 0.015, 9.952], [7.807, 6.476, 11.454], [0.239, 6.119, 9.993], [7.291, 6.694, 8.429], [4.309, 4.074, 6.725], [7.305, 1.707, 15.224], [4.029, 1.23, 14.811], [3.362, 9.729, 8.235], [4.557, 2.524, 7.038], [8.149, 4.062, 5.428], [8.451, 0.153, 7.301], [8.473, 1.536, 8.17], [9.964, 8.99, 9.612], [3.371, 0.252, 9.471], [7.405, 5.312, 7.581], [1.647, 8.167, 9.245], [3.285, 7.091, 7.801], [7.002, 2.208, 8.24], [9.685, 7.836, 5.385], [3.778, 9.693, 12.449], [8.877, 3.531, 11.391], [8.068, 6.738, 9.842], [4.884, 4.41, 16.293], [8.205, 4.954, 11.787], [1.178, 0.465, 12.689], [1.333, 3.368, 12.039], [9.422, 1.048, 9.423], [0.055, 6.238, 14.667], [4.376, 4.826, 8.16], [0.7, 4.722, 14.59], [6.231, 6.675, 11.671], [3.879, 10.336, 10.958], [0.442, 4.56, 9.482], [0.984, 4.418, 7.916], [1.941, 1.885, 12.315], [2.199, 9.725, 12.805], [9.368, 2.627, 7.41], [5.027, 1.082, 16.13], [7.318, 6.586, 5.255], [1.026, 5.926, 5.659], [5.529, 4.662, 5.8], [1.252, 9.934, 19.76], [3.719, 6.393, 22.025], [6.207, 1.146, 23.784], [3.72, 9.892, 22.026], [6.587, 2.835, 19.758], [6.249, 6.393, 21.827], [1.002, 6.389, 21.848], [5.127, 4.721, 20.134], [6.206, 4.644, 23.781], [3.407, 1.139, 23.845], [5.087, 1.069, 20.155], [8.646, 8.14, 23.847], [0.961, 4.639, 23.804], [6.206, 8.149, 23.777], [8.976, 2.886, 22.033], [5.263, 2.714, 18.233], [6.418, 9.859, 19.689], [3.657, 8.222, 18.227], [2.774, 8.234, 16.364], [10.311, 4.798, 20.103], [4.984, 6.422, 14.828], [6.248, 9.9, 21.823], [2.258, 6.39, 23.428], [7.809, 9.821, 17.886], [1.177, 6.316, 19.735], [6.323, 2.917, 16.422], [10.094, 1.137, 22.327], [9.206, 1.138, 18.379], [7.499, 9.891, 23.412], [2.36, 8.199, 19.772], [1.003, 9.891, 21.847], [2.635, 2.736, 18.132], [2.313, 4.636, 19.958], [2.258, 2.888, 23.427], [7.568, 4.601, 19.672], [10.091, 4.637, 22.33], [7.635, 8.204, 20.0], [7.499, 6.39, 23.414], [2.258, 9.89, 23.428], [8.976, 9.888, 22.03], [10.318, 8.086, 20.172], [2.422, 1.117, 20.044], [6.251, 2.889, 21.825], [1.269, 2.899, 19.72], [10.34, 2.849, 18.321], [7.644, 1.06, 19.85], [7.499, 2.887, 23.413], [3.406, 8.14, 23.844], [4.838, 4.642, 22.308], [1.299, 6.955, 16.336], [6.432, 6.418, 19.709], [1.003, 2.884, 21.845], [3.722, 2.891, 22.029], [9.03, 8.187, 18.56], [3.805, 1.128, 18.5], [2.462, 6.365, 18.038], [4.836, 8.144, 22.306], [4.839, 1.142, 22.307], [9.846, 0.99, 16.415], [0.962, 8.141, 23.805], [8.645, 4.637, 23.845], [10.21, 3.58, 15.014], [10.092, 8.14, 22.33], [7.478, 4.621, 16.192], [10.357, 1.065, 20.151], [7.772, 6.624, 18.04], [0.963, 1.142, 23.804], [8.649, 1.136, 23.846], [2.572, 0.906, 15.399], [8.976, 6.389, 22.035], [3.405, 4.641, 23.842], [5.089, 8.106, 20.136], [2.039, 5.116, 15.587], [6.879, 10.121, 15.797], [9.036, 8.099, 14.293], [1.741, 4.361, 13.302], [0.385, 0.534, 14.075], [7.481, 7.801, 15.512], [5.158, 6.642, 17.978], [3.815, 4.594, 18.329], [4.236, 2.759, 14.285], [4.079, 5.438, 12.598], [0.956, 10.426, 16.126], [8.037, 2.338, 12.0], [2.432, 10.161, 17.978], [6.291, 6.233, 16.246], [10.406, 9.791, 18.21], [3.848, 4.771, 14.44], [9.072, 1.823, 14.004], [5.05, 9.803, 18.146], [10.437, 6.646, 17.901], [9.01, 4.61, 18.03], [8.393, 9.926, 14.249], [10.244, 3.293, 12.318]]}, "structure_after_r2SCAN": {"cell_angstrom": [10.5, 10.5, 29.0], "elements": "Si Si Si O O Si O Si O O O O O Si O Si O Si O O O Si O O Si O O O O O Si Si Si O Si Si O Si O O O O Si O Si O O O O O Si Si O O O Si Si O O O Si O O Si O O O O O O O O Hf O O O Hf O O O O O O O O O O O Hf Hf O O O O Hf O Hf Hf Hf Hf Hf O O O O Hf O Hf O Hf Hf O O O O Hf O O Hf O Hf Hf Hf O O Hf Hf O Hf Hf O O O O Hf O O O O O O O O O O Y Zr O O O O Y O O Zr O O Zr O Zr Y O O Y O O", "tags": "1000001001111010101000100000111111001100000110100011111111101111011010001222122122122221111112211121212112121222112111222112211122122121112212211111111111111111111111", "positions_angstrom": [[4.604, 6.749, 11.725], [4.351, 6.326, 8.736], [2.448, 8.462, 7.887], [2.838, 4.144, 6.047], [7.627, 9.33, 5.189], [5.653, 1.527, 7.636], [1.635, 0.534, 9.478], [7.677, 0.293, 5.884], [6.146, 0.677, 6.317], [-0.436, 8.67, 15.609], [4.372, 0.167, 13.658], [3.932, 6.533, 10.269], [4.302, 8.248, 12.333], [7.079, 5.138, 5.989], [7.399, 2.824, 17.62], [1.261, 4.443, 6.297], [1.468, 3.854, 10.495], [0.442, 7.311, 6.238], [4.716, 1.056, 8.933], [1.574, 8.473, 6.503], [0.241, 3.421, 5.496], [9.214, 2.897, 5.812], [8.54, 7.626, 12.279], [8.537, 1.519, 5.153], [8.112, 7.9, 5.819], [5.745, 7.101, 8.577], [7.882, 7.853, 7.44], [10.353, 6.924, 7.688], [9.437, 3.871, 9.814], [0.036, 0.033, 11.465], [0.16, 7.546, 9.173], [0.062, 0.001, 9.856], [7.795, 6.502, 11.418], [0.252, 6.13, 9.988], [7.291, 6.694, 8.429], [4.309, 4.074, 6.725], [6.94, 1.845, 15.018], [3.702, 1.398, 14.659], [3.362, 9.729, 8.235], [4.557, 2.524, 7.038], [8.149, 4.062, 5.428], [8.451, 0.153, 7.301], [8.473, 1.536, 8.17], [9.933, 8.996, 9.482], [3.335, 0.286, 9.438], [7.405, 5.312, 7.581], [1.645, 8.182, 9.249], [3.285, 7.091, 7.801], [7.002, 2.208, 8.24], [9.685, 7.836, 5.385], [3.702, 9.738, 12.424], [8.765, 3.572, 11.31], [8.076, 6.705, 9.819], [4.548, 4.591, 16.059], [8.326, 5.048, 11.848], [1.053, 0.39, 12.65], [1.182, 3.286, 11.98], [9.411, 1.071, 9.423], [-0.237, 6.359, 14.424], [4.376, 4.826, 8.16], [0.365, 4.828, 14.413], [6.206, 6.613, 11.65], [3.777, 10.411, 10.953], [0.388, 4.57, 9.454], [0.984, 4.418, 7.916], [1.817, 1.828, 12.331], [2.132, 9.695, 12.817], [9.368, 2.627, 7.41], [4.628, 1.322, 16.027], [7.318, 6.586, 5.255], [1.026, 5.926, 5.659], [5.529, 4.662, 5.8], [0.876, 10.187, 19.513], [3.286, 6.608, 21.733], [5.773, 1.362, 23.492], [3.286, 10.108, 21.735], [6.216, 3.037, 19.493], [5.815, 6.608, 21.535], [0.568, 6.604, 21.556], [4.711, 4.959, 19.865], [5.772, 4.859, 23.489], [2.973, 1.354, 23.553], [4.694, 1.277, 19.862], [8.213, 8.356, 23.555], [0.527, 4.855, 23.512], [5.773, 8.364, 23.485], [8.542, 3.101, 21.741], [4.901, 2.972, 17.989], [6.031, 10.07, 19.392], [3.235, 8.444, 17.996], [2.164, 8.562, 16.134], [9.897, 4.994, 19.832], [4.346, 6.701, 14.829], [5.815, 10.115, 21.531], [1.824, 6.605, 23.136], [7.435, 10.032, 17.579], [0.754, 6.525, 19.469], [5.991, 3.115, 16.169], [9.66, 1.353, 22.036], [8.838, 1.343, 18.061], [7.066, 10.106, 23.12], [1.942, 8.423, 19.524], [0.569, 10.106, 21.555], [2.258, 2.955, 17.855], [1.903, 4.858, 19.672], [1.824, 3.104, 23.135], [7.155, 4.824, 19.375], [9.657, 4.853, 22.038], [7.225, 8.418, 19.693], [7.065, 6.606, 23.122], [1.824, 10.105, 23.136], [8.542, 10.104, 21.739], [9.881, 8.268, 19.886], [2.034, 1.364, 19.784], [5.817, 3.104, 21.533], [0.869, 3.118, 19.433], [9.958, 3.064, 18.022], [7.254, 1.255, 19.561], [7.065, 3.102, 23.122], [2.973, 8.355, 23.552], [4.404, 4.858, 22.016], [0.868, 7.098, 16.109], [6.023, 6.633, 19.432], [0.57, 3.099, 21.553], [3.288, 3.106, 21.737], [8.635, 8.396, 18.249], [3.445, 1.379, 18.214], [2.082, 6.614, 17.775], [4.403, 8.359, 22.014], [4.405, 1.358, 22.016], [9.564, 1.136, 16.154], [0.528, 8.357, 23.513], [8.211, 4.852, 23.553], [9.852, 3.701, 14.806], [9.658, 8.356, 22.038], [7.095, 4.835, 15.919], [9.955, 1.288, 19.857], [7.355, 6.844, 17.736], [0.529, 1.357, 23.513], [8.215, 1.352, 23.554], [2.239, 1.011, 15.161], [8.543, 6.605, 21.743], [2.972, 4.857, 23.551], [4.653, 8.331, 19.85], [1.649, 5.211, 15.465], [6.359, 10.283, 15.502], [8.652, 8.339, 14.119], [1.467, 4.407, 13.174], [0.086, 0.379, 13.926], [6.995, 7.987, 15.195], [4.745, 6.855, 17.742], [3.415, 4.816, 18.068], [3.926, 2.897, 14.101], [3.994, 5.517, 12.542], [0.663, 10.463, 15.962], [7.787, 2.465, 11.852], [2.088, 10.39, 17.763], [5.878, 6.444, 16.021], [10.054, 9.985, 17.969], [3.463, 4.925, 14.317], [8.797, 1.847, 13.881], [4.68, 9.974, 17.839], [10.027, 6.782, 17.662], [8.617, 4.815, 17.753], [7.955, 10.128, 14.009], [10.102, 3.073, 12.17]]}, "run_times": ["melt and quench of 2 cells with the learned potential PET-MAD, 64 runs (166 atoms): 2,063 to 6,118 s each on 4 vCPUs (AMD EPYC, Intel Xeon).", "r²SCAN relaxation, 128 runs (166 atoms): 125 to 1,102 s each on 16 vCPUs (AMD EPYC, Intel Xeon).", "HSE06 single point, 4 runs (166 atoms): 423 to 1,475 s each on 16 vCPUs (AMD EPYC, Intel Xeon)."]}